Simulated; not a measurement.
{"formula": "Gd3CuO6", "space_group": "P-1", "property": "Raman spectrum", "method": {"name": "harmonic modes at Γ, from force constants by displacements in r²SCAN, and Raman tensors by perturbation theory in PBEsol, with Placzek's formula for a powder's areas at 532 nm and 300 K, off resonance", "program": "The DFT code, with our own scripts for the modes, their symmetries and their areas", "known_error": "In our tests on 11 magnets with a gap, ten of them with a U, half of 62 measured Raman lines were met within 1.2%, and nine in ten within 3.8%."}, "notes": ["Strongest means of largest area. Widths aren't calculated, and a narrow line may stand taller.", "At third order the DFT code takes a magnet only in a GGA without a U, whose gap is usually far too narrow, and the response may then be several times too large. So the lines' areas, the permittivity and any longitudinal frequency are unsettled, and nothing that rests on them counts as a value.", "Only a few kinds of bond are examined in naming a mode's motion, so it may also stretch others.", "Scattering by magnons is left out.", "Wavevectors q are in the reciprocal axes of the conventional cell.", "The remaining notes are on the crystal's structure and ground state.", "r²SCAN can choose the wrong magnetic order, or give one to a crystal that really has none."], "caution": "Some of these results are doubtful; see the notes after them.", "values": {"lines_allowed_by_symmetry": 12, "strongest_line_cm-1": null, "strongest_line_percent_of_area": null, "strongest_line_efficiency_1e-9_per_cm_per_sr": null, "total_efficiency_1e-9_per_cm_per_sr": null, "lines": [{"frequency_cm-1": 108, "symmetry": "Ag", "area_percent_of_strongest": null, "kinetic_energy_and_motion": "Gd 96%"}, {"frequency_cm-1": 111, "symmetry": "Ag", "area_percent_of_strongest": null, "kinetic_energy_and_motion": "Gd 87%"}, {"frequency_cm-1": 195, "symmetry": "Ag", "area_percent_of_strongest": null, "kinetic_energy_and_motion": "Gd 96%"}, {"frequency_cm-1": 231, "symmetry": "Ag", "area_percent_of_strongest": null, "kinetic_energy_and_motion": "O 87%; turns CuO₄ groups"}, {"frequency_cm-1": 275, "symmetry": "Ag", "area_percent_of_strongest": null, "kinetic_energy_and_motion": "O 98%; turns CuO₄ groups"}, {"frequency_cm-1": 345, "symmetry": "Ag", "area_percent_of_strongest": null, "kinetic_energy_and_motion": "O 96%; turns CuO₄ groups"}, {"frequency_cm-1": 371, "symmetry": "Ag", "area_percent_of_strongest": null, "kinetic_energy_and_motion": "O 100%; stretches Gd–O"}, {"frequency_cm-1": 404, "symmetry": "Ag", "area_percent_of_strongest": null, "kinetic_energy_and_motion": "O 100%; stretches Gd–O"}, {"frequency_cm-1": 452, "symmetry": "Ag", "area_percent_of_strongest": null, "kinetic_energy_and_motion": "O 99%; bends CuO₄ groups"}, {"frequency_cm-1": 496, "symmetry": "Ag", "area_percent_of_strongest": null, "kinetic_energy_and_motion": "O 100%; stretches Cu–O antisymmetrically"}, {"frequency_cm-1": 604, "symmetry": "Ag", "area_percent_of_strongest": null, "kinetic_energy_and_motion": "O 99%; stretches Gd–O"}, {"frequency_cm-1": 613, "symmetry": "Ag", "area_percent_of_strongest": null, "kinetic_energy_and_motion": "O 100%; stretches Cu–O symmetrically"}], "optical_modes_by_where_symmetry_allows_them": {"Raman": "12Ag", "infrared": "15Au"}, "mean_electronic_permittivity_in_PBEsol": null}, "structure": {"cell": {"a": 3.682, "b": 5.452, "c": 6.823, "alpha": 91.61, "beta": 102.54, "gamma": 91.09}, "sites": [["Gd", "1a", 0, 0, 0], ["Gd", "2i", 0.3907, 0.4716, 0.728], ["Cu", "1b", 0, 0, 0.5], ["O", "2i", 0.1238, 0.796, 0.308], ["O", "2i", 0.1424, 0.2782, 0.3778], ["O", "2i", 0.4861, 0.7436, 0.9848]], "relaxed_in": "r²SCAN", "starting_structure": "a calculated one, made by putting other elements into a structure from the Materials Project or the Crystallography Open Database and relaxing it with the learned potential PET-OMat"}, "ground_state": {"method": "r²SCAN", "program": "dft", "energy_above_hull_meV_per_atom": 14, "magnetic_order": "antiferromagnetic"}, "notes_on_the_results": {"notes": ["By the unsettled areas, the line of largest area, at 613 cm⁻¹ and of symmetry Ag, has an efficiency of 10280 × 10⁻⁹ per cm and steradian, and 34% of the area of all the lines. Together, they have 30525 × 10⁻⁹ per cm and steradian.", "The line at 604 cm⁻¹ is 95% as strong as the strongest, so a small error could make them change places.", "In the vibration at 613 cm⁻¹, with the largest move of an atom taken as 0.1 Å, the first-order changes of length include +0.08 to +0.10 Å for Cu–O (1.83 to 1.87 Å long, and changing most at 1.83) and −0.08 to +0.06 Å for Gd–O (2.23 to 2.56 Å long, and changing most at 2.38).", "For the three strongest lines by the unsettled areas, the sites with at least 15% of the kinetic energy are: O1 (38%), O3 (37%) and O2 (25%) in the Ag line at 613 cm⁻¹; O3 (52%) and O1 (39%) in the Ag line at 604 cm⁻¹; O2 (54%) and O1 (37%) in the Ag line at 496 cm⁻¹. An element's sites are numbered in the structure's order.", "With a least direct gap of only 0.92 eV in PBEsol, the Raman strengths are rough, and in our test a gap of 1.2 eV gave ZnO the wrong strongest line. They grow fast as a gap narrows, so any error in the gap shows in them, and a laser of 2.33 eV that is near the real gap, or above it, gives other strengths, by resonance.", "Its harmonic spectrum, by frozen waves, has a mode of 34i cm⁻¹ at q = (1/2, 0, 1/2), so the crystal may distort at 0 K, and all of this is for the undistorted structure.", "The remaining notes are on the crystal's structure and ground state.", "At its size, the gap in r²SCAN is typically 20 to 40% too narrow, by our tests, and can be under half the real one."]}, "run_times": {"this_property": ["r²SCAN finite-difference Γ-point phonons with their ground state (20 atoms, 96 k-points, spin-polarised): 56 min on 16 vCPUs (AMD EPYC).", "PBEsol single point (20 atoms, 36 k-points, spin-polarised): 30 s on 4 vCPUs (Intel Xeon).", "PBEsol single point (20 atoms, 150 k-points, spin-polarised): 29 s on 16 vCPUs (Intel Xeon).", "PBEsol DFPT Raman tensors and χ⁽²⁾ with their ground state (20 atoms, 60 k-points, 288-point k-mesh for the field's response in a reduced basis, spin-polarised): 2.2 h on 32 vCPUs (Intel Xeon).", "PBEsol single point with band energies, 2 runs (20 atoms, 150 k-points, spin-polarised): 32 s (bands at 14 k-points) and 66 s (bands at 246 k-points) on 16 vCPUs (Intel Xeon).", "Together these used 86 vCPU-hours."]}}